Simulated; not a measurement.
{"formula": "HfZr2Pd4As4", "space_group": "Pm", "property": "band gap", "method": {"name": "HSE06, without phonons or spin–orbit coupling, but for the values that name the coupling", "program": "dft", "known_error": "In our tests HSE06 closed several narrow gaps, of up to 0.3 eV, and an optical one of 0.75 eV. A zero can also be false where the real crystal has a lower symmetry."}, "values": {"band_gap_eV": 0.0, "band_gap_with_spin_orbit_eV": 0.0}, "structure": {"cell": {"a": 6.632, "b": 3.914, "c": 7.693, "beta": 90.35}, "sites": [["Hf", "1a", 0, 0, 0], ["Zr", "1b", 0.0773, 0.5, 0.3773], ["Zr", "1b", 0.5727, 0.5, 0.5114], ["Pd", "1a", 0.3883, 0, 0.2487], ["Pd", "1a", 0.8983, 0, 0.6325], ["Pd", "1b", 0.1664, 0.5, 0.7544], ["Pd", "1b", 0.6846, 0.5, 0.1279], ["As", "1a", 0.2985, 0, 0.5719], ["As", "1a", 0.7888, 0, 0.3163], ["As", "1b", 0.2822, 0.5, 0.064], ["As", "1b", 0.7624, 0.5, 0.8157]], "relaxed_in": "r²SCAN", "starting_structure": "a calculated one from the Open Quantum Materials Database"}, "ground_state": {"method": "r²SCAN", "program": "dft", "energy_above_hull_meV_per_atom": 0, "band_gap_eV": 0.0, "band_gap_with_spin_orbit_eV": 0.0, "magnetic_order": "none"}, "notes_on_the_results": {"notes": ["The valence and conduction bands overlap, by at least 0.50 eV.", "When HSE06 is made self-consistent with spin–orbit coupling, any gap is still under 0.05 eV."]}, "run_times": {"this_property": ["HSE06 single point with band energies (11 atoms, 72 k-points, bands at 9 k-points): 4.4 min on 16 vCPUs (AMD EPYC).", "HSE06+SOC single point with band energies (11 atoms, 72 k-points, bands at 3 k-points): 18 min on 32 vCPUs (AMD EPYC).", "Together these used 11 vCPU-hours."]}}